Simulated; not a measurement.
{"formula": "KMgF3", "space_group": "Pm-3m", "property": "elastic stiffness", "method": {"name": "r²SCAN, from the stresses under strains of about 1% with the atoms relaxed, at 0 K", "program": "dft", "known_error": "In our tests of r²SCAN on semiconductors and insulators without moments, the bulk modulus was typically 6% from the measured one (167 crystals), and the shear modulus 4%, mostly too high (57)."}, "notes": ["The constants are the independent ones, in Voigt's notation.", "The first three moduli are a polycrystal's, as Hill's means of Reuss's and Voigt's bounds, and they give the sound speeds and the Debye temperature. The hydrostatic bulk modulus is a single crystal's, in the limit of zero pressure. The minimum conductivity is Cahill's estimate of what vibrations alone would carry in the same solid fully disordered, at high temperature, and isn't the crystal's.", "An elastically stable crystal can still have unstable vibrations.", "The remaining notes are on the crystal's structure and ground state.", "The gap of a halide in r²SCAN is typically 25 to 35% too narrow, by our tests."], "structure": {"cell": {"a": 3.981}, "sites": [["K", "1a", 0, 0, 0], ["Mg", "1b", 0.5, 0.5, 0.5], ["F", "3c", 0, 0.5, 0.5]], "relaxed_in": "r²SCAN", "starting_structure": "a measured one from the Crystallography Open Database"}, "values": {"bulk_modulus_GPa": 78.1, "shear_modulus_GPa": 51.5, "young_modulus_GPa": 127, "poisson_ratio": 0.23, "elastically_stable": true, "elastic_constants_GPa": {"C11": 149, "C12": 42.5, "C44": 50.3}, "density_g_per_cm3": 3.17, "hydrostatic_bulk_modulus_GPa": 78.1, "bulk_modulus_bounds_GPa": [78.1, 78.1], "shear_modulus_bounds_GPa": [51.4, 51.5], "universal_anisotropy_index": 0.01, "bulk_over_shear_modulus": 1.52, "young_moduli_along_x_y_z_GPa": [130, 130, 130], "linear_compressibilities_along_x_y_z_per_TPa": [4.27, 4.27, 4.27], "longitudinal_sound_speed_km_per_s": 6.8, "transverse_sound_speed_km_per_s": 4.03, "mean_sound_speed_km_per_s": 4.46, "debye_temperature_K": 571, "minimum_lattice_thermal_conductivity_W_per_m_K": 1.5}, "measured": ["The measured bulk modulus is 75.6 GPa, at room temperature, by ultrasonic pulse superposition, on a single crystal (Jones, thesis, 1976).", "The measured isotropic shear modulus is 48.9 GPa, at room temperature, by ultrasonic pulse superposition, on a single crystal (Jones, thesis, 1976).", "The measured Debye temperature is 547 K, from the average speed of sound (assessed by Wood et al., Journal of Applied Crystallography, 2002).", "The measured elastic constants are C₁₁ = 138.5 GPa and C₄₄ = 50 GPa, at room temperature, by ultrasonic pulse superposition, on a single crystal (Jones, thesis, 1976).", "The measured elastic constant C₁₂ is 44.1 GPa, at room temperature (quoted by Vaitheeswaran et al., arXiv:cond-mat/0703621, 2007).", "Crystals usually soften as they warm, so a modulus that is measured at room temperature tends to lie below the true one at 0 K.", "Measured: C11 138 GPa.", "Measured: C12 43.6 GPa.", "Measured: C12 44.1 GPa (298 K, ultrasonic pulse superposition).", "Measured: C44 49.83 GPa.", "Measured: Debye temperature 556.5 K (perovskite, single crystal, 293 K, from elastic constants, from Hill average velocities, ultrasonic pulse).", "Measured: Debye temperature 557 K (perovskite, single crystal, 298 K, from elastic constants, from Hill average velocities, ultrasonic pulse).", "Measured: Poisson's ratio 0.234 (cubic perovskite, 298 K, Hill average of single-crystal elastic constants, ultrasonic pulse).", "Measured: Poisson's ratio 0.233 (cubic perovskite, 293 K, Hill average of single-crystal elastic constants, ultrasonic pulse).", "Measured: bulk modulus 71.2 GPa (cubic perovskite, high-pressure synchrotron powder x-ray diffraction).", "Measured: bulk modulus 75 GPa (cubic perovskite, adiabatic).", "Measured: density 3.15 g/cm³ (perovskite, single crystal, 293 K, bulk density).", "Measured: density 3.2 g/cm³.", "Measured: longitudinal speed of sound 6.62 km/s (perovskite structure, polycrystal).", "Measured: longitudinal speed of sound 6.683 km/s (cubic perovskite, 298 K, Hill average of single-crystal elastic constants, ultrasonic pulse).", "Measured: longitudinal speed of sound 6.669 km/s (perovskite, single crystal, 293 K, Hill average of single-crystal constants, ultrasonic pulse).", "Measured: mean speed of sound 4.29 km/s (295 K, average sound velocity).", "Measured: shear modulus 48.75 GPa (perovskite, single crystal, 293 K, Hill average of single-crystal constants, ultrasonic pulse).", "Measured: shear modulus 48.86 GPa (perovskite, single crystal, 298 K, Hill average of single-crystal constants, ultrasonic pulse).", "Measured: shear modulus 48.86 GPa (cubic perovskite, 298 K, Hill average of single-crystal elastic constants, ultrasonic pulse).", "Measured: transverse speed of sound 3.934 km/s (cubic perovskite, 293 K, Hill average of single-crystal elastic constants, ultrasonic pulse).", "Measured: transverse speed of sound 3.934 km/s (perovskite, single crystal, 293 K, Hill average of single-crystal constants, ultrasonic pulse)."], "ground_state": {"method": "r²SCAN", "program": "dft", "energy_above_hull_meV_per_atom": 0, "magnetic_order": "none"}, "run_times": {"this_property": ["r²SCAN relaxation in a fixed cell for the elastic constants, 2 runs (5 atoms, 250 k-points, 1 step): 6 s each on 4 vCPUs (AMD EPYC)."]}}